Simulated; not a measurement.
{"formula": "As2O5", "space_group": "P4_12_12", "property": "Seebeck coefficient against doping and temperature", "of": {"carriers": "electrons"}, "method": {"name": "Boltzmann equation at a constant relaxation time, on r²SCAN's bands with spin–orbit coupling", "program": "The DFT code and BoltzTraP2 26.3.1", "known_error": "In our only tests with gaps over 1 eV in r²SCAN, on three oxides and TiCoSb, whose gaps reach 2.2 eV, it fell short of all 14 measured coefficients, typically by a third. Our checks add no k-points between the lines that a note describes, so a value can occasionally be off by several times what they show, above all where many bands cross near an edge, as in a supercell."}, "notes": ["Each mass is that of one parabolic band with as many electrons and the same conductivity or Seebeck coefficient.", "The values without an axis are for grains of all orientations side by side.", "While one sign of carrier conducts, the coefficient depends on how the relaxation time changes with energy, and not on its length. The second set of values has scattering in proportion to the density of states, which in doped crystals missed measurements by more, nearly always falling short, and sometimes had the wrong sign.", "The highest power factor is sought among the dopings of 10¹⁷ to 10²¹ per cm³ that give the coefficient the carriers' own sign, and leave the Fermi level within 0.5 eV of the gap.", "Doping only moves the Fermi level in the static crystal's bands, which is crude at 10²¹ per cm³. Phonon drag and polarons are left out, and whether the crystal can be so doped or so heated isn't calculated.", "The remaining notes are on the crystal's structure and ground state.", "A measured crystal that otherwise matches it is reported with a distortion to a lower symmetry, which the calculated one lacks.", "The gap in r²SCAN is typically 20 to 30% too narrow, by our tests."], "caution": "Some of these results are doubtful; see the notes after them.", "structure": {"cell": {"a": 8.609, "c": 4.634}, "sites": [["As", "4a", 0.0978, 0.0978, 0], ["As", "4a", 0.7159, 0.7159, 0], ["O", "4a", 0.4444, 0.4444, 0], ["O", "8b", 0.0244, 0.7552, 0.6742], ["O", "8b", 0.1554, 0.264, 0.7692]], "relaxed_in": "r²SCAN", "starting_structure": "a measured one from the Crystallography Open Database"}, "values": {"net_doping_per_cm3": [1e+18, 1e+19, 1e+20, 1e+21], "seebeck_coefficient_microvolt_per_K": {"300 K": [-375, -187, -56, null], "600 K": [-465, -271, -105, null], "900 K": [-519, -323, -144, null]}, "seebeck_coefficient_with_scattering_by_density_of_states_microvolt_per_K": {"300 K": [-330, -147, -33, null], "600 K": [-417, -224, -69, null], "900 K": [-468, -273, -100, null]}, "seebeck_coefficient_by_axis_microvolt_per_K": {"a": {"300 K": [-375, -187, -55, null], "600 K": [-465, -271, -105, null], "900 K": [-519, -323, -144, null]}, "c": {"300 K": [-374, -186, -56, null], "600 K": [-465, -270, -105, null], "900 K": [-518, -322, -144, null]}}, "conductivity_over_relaxation_time_1e18_per_ohm_m_s": {"300 K": [0.07, 0.69, 6.5, null], "600 K": [0.067, 0.67, 6.3, null], "900 K": [0.065, 0.65, 6.2, null]}, "conductivity_over_relaxation_time_by_axis_1e18_per_ohm_m_s": {"a": {"300 K": [0.067, 0.66, 6.2, null], "600 K": [0.065, 0.64, 6.1, null], "900 K": [0.062, 0.62, 6.0, null]}, "c": {"300 K": [0.075, 0.74, 6.9, null], "600 K": [0.072, 0.72, 6.8, null], "900 K": [0.07, 0.69, 6.6, null]}}, "fermi_level_above_the_conduction_band_bottom_eV": {"300 K": [-0.05, 0.03, 0.19, null], "600 K": [-0.15, -0.02, 0.17, null], "900 K": [-0.27, -0.09, 0.15, null]}, "conductivity_mass_in_electron_masses": {"300 K": [0.4, 0.41, 0.44, null], "600 K": [0.42, 0.42, 0.44, null], "900 K": [0.43, 0.44, 0.46, null]}, "seebeck_mass_in_electron_masses": {"300 K": [0.4, 0.4, 0.4, null], "600 K": [0.4, 0.4, 0.41, null], "900 K": [0.41, 0.41, 0.41, null]}, "highest_power_factor_over_relaxation_time_1e10_W_per_m_K2_s": {"300 K": 2.6, "600 K": 7.2, "900 K": 13}, "doping_at_that_power_factor_per_cm3": {"300 K": 2e+19, "600 K": 6e+19, "900 K": 1e+20}, "seebeck_coefficient_at_that_power_factor_microvolt_per_K": {"300 K": -128, "600 K": -135, "900 K": -136}, "gap_of_these_bands_eV": 2.44}, "ground_state": {"method": "r²SCAN", "program": "dft", "energy_above_hull_meV_per_atom": 0, "magnetic_order": "none"}, "notes_on_the_results": {"notes": ["The bands have a gap of 2.44 eV, against a gap of 2.44 eV without spin–orbit coupling.", "Within 0.3 eV of their bottom, the conduction bands have minima at Γ (one valley).", "The sums count the calculated bands' states within 1.2 eV of the band edges, with BoltzTraP2's limit on the Fermi function's argument (fd._FD_XMAX) set to 60. For the second set, our script finds the mean squared velocity at each energy in bins of 0.005 meV, on up to eight randomly shifted k-meshes.", "BoltzTraP2 interpolated the bands from 197 k-points that symmetry leaves distinct, and misses further points near the edges by about 1 meV. The crystal's lattice planes lie up to 8.6 Å apart, so each k-point near a band edge was put on a line of 12 across the zone, at right angles to those planes. As a check, the sums were repeated with lines of half as many, with other random shifts. That changes the given tables of Seebeck coefficients and conductivities by 1% or less, with a coefficient's size taken as at least 86 μV/K and at most 500.", "A null Seebeck coefficient at one doping is where the Fermi level would lie over 0.5 eV beyond the gap, which wasn't calculated."]}, "run_times": {"this_property": ["r²SCAN+SOC single point with band energies, 3 runs (28 atoms, 24 k-points): from 46 s (bands at 19 k-points) to 80 s (bands at 40 k-points) on 16 vCPUs (Intel Xeon), summing to 3.1 min.", "r²SCAN+SOC single point with band energies (28 atoms, 24 k-points, bands at 147 k-points): 5.0 min on 16 vCPUs (Intel Xeon).", "BoltzTraP2, band interpolation and Boltzmann transport, 2 runs (28 atoms, 28 bands): 16 s (136 irreducible k-points) and 18 s (197 irreducible k-points) on 4 vCPUs (AMD EPYC).", "BoltzTraP2, band interpolation and search for valleys (28 atoms, 28 bands, 56 irreducible k-points): 2 s on 4 vCPUs (AMD EPYC).", "Together these used 2.2 vCPU-hours."]}}